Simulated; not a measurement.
{"fragment": "CH2CH2I", "formula": "C2H4I", "face": "Cu(111)", "about": "Part of a network of reactions for the thermal atomic layer deposition of Cu on itself. The slab was cut from the crystal at rev-vdW-DF2's lattice (a = 3.608 Å), and is 6.2 Å thick, with its lowest 50% of atoms held. In rev-vdW-DF2's tests of this slab with Cl, CO and an adatom, a finer k-mesh than the energies' moved an energy of adsorption by up to 0.02 eV (1.4%), a wider cell (where the site was the same) by 0.03 eV (2.2%), and more held layers by 0.04 eV (3.0%), where the percentages are of those energies' mean size.", "method": "Plane-wave PAW DFT. rev-vdW-DF2 made the structures and vibrations, from starts that learned potentials proposed, and r²SCAN+rVV10, optB88-vdW and RPBE are single points on those structures. optB88-vdW is close kin to rev-vdW-DF2, so their agreement shows little, and RPBE has no dispersion, so it binds large fragments too weakly. A star marks what is adsorbed. Each fragment is alone in its cell on a clean face, where a film that grows is crowded and rough. Energies are electronic, with no zero-point energy unless they say so. The slab is Cu64, with its lowest 32 atoms held, in a cell of 0.90 nm² by 22.5 Å, with a dipole correction. Its k-mesh is 2×2 shifted for structures and 4×4 shifted for energies, which are extrapolated from a Gaussian smearing of 0.2 eV. Each energy had a search for lower electronic states. rev-vdW-DF2's also tested for a magnet, and the other methods have spin only where it found one. Free molecules and solids were relaxed in rev-vdW-DF2 too, in cells and meshes of their own, and each method has one cutoff for them and the slab. Atoms count as bonded within 1.22 times the sum of their covalent radii plus 0.1 Å, and hollows of different stacking aren't told apart. Wavenumbers are with the slab held still, so by the reduced mass the stretch of a bond to one of its atoms is too low, by up to about half where that atom is much the lighter.", "search": "The learned potential PET-MAD relaxed 112 starts, which were made by docking it at random sites. It then tried 64 changes to the lowest. Another learned potential relaxed 144 more starts. DFT relaxed 2 of the proposed structures.", "known_errors": ["Against 9 binding energies of H, O and small molecules on Ru, Rh and Ir, derived from measurements, the mean absolute error was 0.33 eV (29% of the mean size) in rev-vdW-DF2, 0.49 (43%) in r²SCAN+rVV10, 0.33 (29%) in optB88-vdW and 0.29 (25%) in RPBE. In rev-vdW-DF2, all of them were too strong. RPBE's error is mostly that of NH₃ and two alkanes, which it binds too weakly or not at all. In rev-vdW-DF2, 7 differences between them of over 0.2 eV (0.61 on average) were 25% off, and 100% had the right sign. So rev-vdW-DF2 missed our pass mark (0.2 eV and 25%, with differences under 50% off and 85% right in sign). Trends between faces are barely tested. No measured case had a halogen, a precursor or a large ligand, or was on Mo or a compound.", "A random 75 early fragments were searched again, about three times as hard and from another seed. In rev-vdW-DF2 that found a state over 0.1 eV lower (3% of a mean formation energy) in 6 of them, by at most 0.8 eV. The larger ones among them had had about 50 to 65 starts on PET-MAD, where later ones have 112."], "first_starts_that_became_something_else_on_PET-MAD": {"C2H4* + I*": 55}, "run_times": ["a search for a fragment's poses with the learned potential PET-MAD (71 atoms): 705 s on 16 vCPUs (Intel Xeon).", "relaxations with a learned potential, and not DFT (71 atoms): 16 s on one shared H100.", "rev-vdW-DF2 relaxation of a slab, 3 runs (64 to 71 atoms): 33 to 637 s each on 16 vCPUs (AMD EPYC, Intel Xeon).", "rev-vdW-DF2 single point on a slab, with a search for lower electronic states, 2 runs (64 atoms): 61 to 339 s each on 16 vCPUs (AMD EPYC, Intel Xeon).", "r²SCAN+rVV10 single point on a slab, with a search for lower electronic states (64 atoms): 156 s on 16 vCPUs (AMD EPYC).", "optB88-vdW single point on a slab, with a search for lower electronic states (64 atoms): 51 s on 16 vCPUs (AMD EPYC).", "RPBE single point on a slab, with a search for lower electronic states (64 atoms): 42 s on 16 vCPUs (AMD EPYC)."]}